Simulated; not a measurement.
{"series": "WSi₂N₄ on one layer, antiparallel, on a common lattice", "what_changes": "the lower layer", "about": "These values are gathered from the members' own records, and the series may have further members that aren't given here. A pair of members is compared in the methods that have both. The methods disagree on it if two put it in opposite orders, each by more than any stated margin, and it's otherwise too close to tell if one is within that margin. Signs are counted likewise. A percentage is null where the mean size is within the margin. Agreement between methods doesn't show that they're right.", "quantities": [{"quantity": "the barrier to sliding out of the lower hollow, in meV per cell"}, {"quantity": "the binding energy, in meV/Å²"}, {"quantity": "the spacing in the lower hollow, in Å", "methods_and_checks": ["Plane-wave PAW DFT in VASP, for free-standing layers with static nuclei, each in its method's own structure. Any values in HSE06 or the RPA are instead single points on the r²SCAN+rVV10 structures. Each layer's type of structure is assumed, and it may never have been made in that form. r²SCAN+rVV10's steps are 10% off measured ones in bilayers and 20% in thicker stacks, for BN and dichalcogenides. It puts MoS₂'s above those of WS₂, MoSe₂ and WSe₂, where the one study of all four puts it lowest. Barriers, binding energies and gaps weren't checked against measurements, and the one wall's width that was is 51% too large. "], "members": [{"member": "MoSi₂N₄", "r²SCAN+rVV10": 2.899, "LDA": 2.853}, {"member": "WSi₂N₄", "r²SCAN+rVV10": 2.897, "LDA": 2.85}], "agreement": {"margin": 0.005, "all methods": {"on_each_member's_sign": {"agree": 2, "disagree": 0}, "on_each_pair's_order": {"agree": 0, "disagree": 0, "too_close_to_tell": 1}}, "LDA against r²SCAN+rVV10": {"on_each_member's_sign": {"agree": 2, "disagree": 0}, "on_each_pair's_order": {"agree": 0, "disagree": 0, "too_close_to_tell": 1}, "mean_difference": -0.0465, "mean_absolute_difference_as_percent_of_the_mean_size": 1.6, "mean_absolute_difference_in_changes_between_members_as_percent_of_their_mean_size": null}}}, {"quantity": "the gap in the hollow that is lower in r²SCAN+rVV10, in eV", "methods_and_checks": ["Plane-wave PAW DFT in VASP, for free-standing layers with static nuclei, each in its method's own structure. Any values in HSE06 or the RPA are instead single points on the r²SCAN+rVV10 structures. Each layer's type of structure is assumed, and it may never have been made in that form. r²SCAN+rVV10's steps are 10% off measured ones in bilayers and 20% in thicker stacks, for BN and dichalcogenides. It puts MoS₂'s above those of WS₂, MoSe₂ and WSe₂, where the one study of all four puts it lowest. Barriers, binding energies and gaps weren't checked against measurements, and the one wall's width that was is 51% too large. "], "members": [{"member": "MoSi₂N₄", "r²SCAN+rVV10": 1.649, "LDA": 1.516, "HSE06": 2.059}, {"member": "WSi₂N₄", "r²SCAN+rVV10": 2.211, "LDA": 2.013, "HSE06": 2.689}], "agreement": {"margin": 0.02, "all methods": {"on_each_member's_sign": {"agree": 2, "disagree": 0}, "on_each_pair's_order": {"agree": 1, "disagree": 0}}, "LDA against r²SCAN+rVV10": {"on_each_member's_sign": {"agree": 2, "disagree": 0}, "on_each_pair's_order": {"agree": 1, "disagree": 0}, "mean_difference": -0.165, "mean_absolute_difference_as_percent_of_the_mean_size": 8.6, "mean_absolute_difference_in_changes_between_members_as_percent_of_their_mean_size": 11.6}, "HSE06 against r²SCAN+rVV10": {"on_each_member's_sign": {"agree": 2, "disagree": 0}, "on_each_pair's_order": {"agree": 1, "disagree": 0}, "mean_difference": 0.444, "mean_absolute_difference_as_percent_of_the_mean_size": 23.0, "mean_absolute_difference_in_changes_between_members_as_percent_of_their_mean_size": 12.1}}}]}